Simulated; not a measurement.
{"formula": "UNiGa", "space_group": "P-62m", "property": "orbital make-up of the electronic states", "method": {"name": "r²SCAN, with Löwdin's projections of the states", "program": "our DFT code", "known_error": "In our tests on 61 crystals, our DFT code and VASP agreed within 0.05 eV on a centre and 1 point on a share nine times in ten, but another choice of orbitals often changes a share by 10 to 60% of itself, and typically moves a centre by 0.1 eV, or by 0.3 for an early metal's d and 0.7 for a metal's p."}, "notes": ["Our DFT code projects the states on free atoms' orbitals, made orthogonal by Löwdin's method, and our own script averages over energy, so counts and shares are approximate.", "A shell's centre is the mean energy of the middle 80% of its filled states, over all its element's atoms, and its marks are the means around their 10% and 90% points. Its count includes its share of the bonds, so a formally empty shell has one too.", "Energies are from the Fermi level, and states are counted down to −12 eV, or −17 for U 6d, Ga 4s and Ga 4p. A shell may have gaps between its marks, so its centre is a mean and needn't be a level. Weight in a distant band can pull a mark far out, and the centre too.", "In reality the 5f states of U are much changed by spin–orbit coupling and by correlation, which are left out, so their figures are only a rough guide.", "Densities of states are of both spins, and are converged to about 5%, except beside narrow peaks and in dips. Those at the Fermi level are averaged over about 0.1 eV, so beside a steep edge they take in its tail.", "The rest of the states lies in shells that aren't named, such as most elements' outer s, or in no orbital, as between the atoms. Most metals' empty p shells aren't projected on, so their neighbours' counts and shares take in part of that weight.", "The d shell of U is wide enough to take in part of the neighbours' states, so its weight in the filled states and at the Fermi level can be too high.", "The remaining notes are on the crystal's structure and ground state.", "A partly filled 5f shell has several states in r²SCAN, and a calculation can end in one that is up to 0.1 eV per atom above the lowest, with another gap and another ranking of the magnetic orders. In our tests, r²SCAN's volumes for metals with moments on uranium ran from 4% too small to 7% too large.", "DFT can miss strong correlation in the 5f bands of uranium, so the real states at the Fermi level may be quite different.", "r²SCAN can give a metal moments that are too large, or that the real one lacks, and can choose the wrong order."], "caution": "The crystal's structure or ground state is in some doubt; see the notes after the results.", "structure": {"cell": {"a": 6.742, "c": 3.962}, "sites": [["U", "3f", 0.4287, 0, 0], ["Ni", "1a", 0, 0, 0], ["Ni", "2d", "1/3", "2/3", 0.5], ["Ga", "3g", 0.7656, 0, 0.5]], "relaxed_in": "r²SCAN", "starting_structure": "a measured one from the Crystallography Open Database"}, "values": {"filled_shells": {"U 6d": {"electrons_per_atom": 2.9, "centre_eV": -2.9, "lower_mark_eV": -6.3, "upper_mark_eV": -0.7}, "U 5f": {"electrons_per_atom": 2.9, "centre_eV": -0.92, "lower_mark_eV": -2.6, "upper_mark_eV": -0.2}, "Ni 3d": {"electrons_per_atom": 8.7, "centre_eV": -2.56, "lower_mark_eV": -3.4, "upper_mark_eV": -1.5}, "Ga 4s": {"electrons_per_atom": 1.0, "centre_eV": -6.76, "lower_mark_eV": -9.1, "upper_mark_eV": -2.7}, "Ga 4p": {"electrons_per_atom": 2.1, "centre_eV": -2.92, "lower_mark_eV": -6.5, "upper_mark_eV": -0.7}}, "states_at_the_fermi_level_per_eV_per_atom": 0.51, "mean_states_per_eV_per_atom_in_ranges_from_the_fermi_level": {"−1.5 to 0 eV": 1.06, "−0.3 to 0 eV": 0.75, "0 to 0.3 eV": 0.74, "0 to 1.5 eV": 1.67}, "shares_at_the_fermi_level_percent": {"U 5f": 58, "U 6d": 17, "Ni 3d": 11, "Ga 4p": 9, "Ga 4s": 1, "the rest": 4}, "states_at_the_fermi_level_per_eV_per_atom_of_its_element": {"U 6d": 0.25, "U 5f": 0.89, "Ni 3d": 0.18, "Ga 4s": 0.01, "Ga 4p": 0.13}}, "ground_state": {"method": "r²SCAN", "program": "our DFT code", "energy_above_hull_meV_per_atom": 0, "magnetic_order": "antiferromagnetic"}, "notes_on_the_results": {"notes": ["Within 1.5 eV of the Fermi level the density of states, per eV and atom and averaged over about 0.1 eV, is highest (2.36) at +1.35 eV. Within 1.5 eV of the Fermi level it is lowest (0.51) at the Fermi level.", "The remaining notes are on the crystal's structure and ground state.", "The ground state's moments on uranium are the spins alone, without the orbital moments that spin–orbit coupling brings. The real moments on uranium, and their order, may be quite different, and in many such metals they vanish.", "In its magnetic order, a distortion strains the crystal by up to 0.4% and shifts atoms by up to 0.03 Å, which is averaged out in the structure that is given.", "Spin–orbit coupling takes the ground state's density of states at the Fermi level from 0.51 to 0.76 per eV per atom. So large a change may come from a sharp peak, and is then unreliable."]}, "run_times": {"this_property": ["Our DFT code, r²SCAN single point with density of states (18 atoms, 7×7×7 k-mesh, 13×13×13 k-mesh for the density of states, spin-polarised): 24 min on 16 vCPUs (AMD EPYC)."]}}